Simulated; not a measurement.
{"formula": "SrMg2ZnIn4", "space_group": "R-3m", "property": "electric field gradients and quadrupole couplings", "method": {"name": "r²SCAN", "program": "dft", "known_error": "In our tests on 74 crystals, 83 quadrupole couplings of various elements lay typically 10% from the measured ones, and within 25% four times in five, though small ones can be far off."}, "notes": ["The gradients are for atoms at rest. Vzz is the tensor's principal value of largest size. A coupling is the size of eQVzz/h, for the isotope's tabulated quadrupole moment Q (Stone, IAEA, INDC(NDS)-0833, 2021). A site's number counts its element's sites in the structure's order.", "Spin–orbit coupling is left out, which can move the gradients at and beside In. In our tests it moved some heavy elements' by next to nothing, and Bi's in Bi₂Se₃ by over half."], "caution": "Some of these results are doubtful; see the notes after them.", "structure": {"cell": {"a": 4.988, "c": 28.441}, "sites": [["Sr", "3a", 0, 0, 0], ["Mg", "6c", 0, 0, 0.2401], ["Zn", "3b", 0, 0, 0.5], ["In", "6c", 0, 0, 0.1301], ["In", "6c", 0, 0, 0.4012]], "relaxed_in": "r²SCAN", "starting_structure": "a calculated one from the Alexandria database"}, "values": {"sites": {"Sr": {"Vzz_1e21_V_per_m2": -1.15, "asymmetry": 0.0, "isotope": "87Sr", "quadrupole_coupling_size_MHz": 8.44, "highest_NQR_line_MHz": 1.41}, "Mg": {"Vzz_1e21_V_per_m2": 0.7, "asymmetry": 0.0, "isotope": "25Mg", "quadrupole_coupling_size_MHz": 3.35, "highest_NQR_line_MHz": 1.0}, "Zn": {"Vzz_1e21_V_per_m2": -3.43, "asymmetry": 0.0, "isotope": "67Zn", "quadrupole_coupling_size_MHz": 10.1, "highest_NQR_line_MHz": 3.04}, "In1": {"Vzz_1e21_V_per_m2": -3.61, "asymmetry": 0.0, "Vzz_axis": "along c (towards a neighbouring Mg)", "isotope": "115In", "quadrupole_coupling_size_MHz": 67.3, "highest_NQR_line_MHz": 11.2}, "In2": {"Vzz_1e21_V_per_m2": 1.37, "asymmetry": 0.0, "Vzz_axis": "along c (towards a neighbouring Zn)", "isotope": "115In", "quadrupole_coupling_size_MHz": 25.6, "highest_NQR_line_MHz": 4.27}}}, "ground_state": {"method": "r²SCAN", "program": "dft", "energy_above_hull_meV_per_atom": 127, "magnetic_order": "none"}, "notes_on_the_results": {"notes": ["By Löwdin's projections, In1's p orbital along the axis of Vzz holds 0.85 electrons, and the two across it 0.80 each on average; In2's p orbital along the axis of Vzz holds 0.88 electrons, and the two across it 0.87 each on average. These counts move charge from anions to cations, so they compare only between sites with like neighbours, and to about 0.03 electron. In our tests an imbalance of under 0.2 electron followed the gradient poorly.", "At Sr, Mg and Zn, a coarser mesh of k-points may change the gradient by up to a quarter, or by 0.04 × 10²¹ V/m² where it is small."]}, "run_times": {"this_property": ["r²SCAN single point with electric field gradients, 2 runs (8 atoms): 10 s (2,646 k-points) and 15 s (1,323 k-points) on 16 vCPUs.", "r²SCAN single point (8 atoms, 500 k-points): 25 s on 4 vCPUs (Intel Xeon).", "Together these used 8.3 vCPU-minutes."]}}